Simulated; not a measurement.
{"formula": "C10H16CoO10", "space_group": "P-1", "property": "phonon spectrum", "method": {"name": "harmonic phonons by finite displacements in r²SCAN+U+rVV10", "program": "The DFT code for the forces and phonopy 4.13 for the interpolation, with our own scripts for the force constants and sums", "known_error": "In our tests of r²SCAN on magnetic insulators, mostly with a U, the highest optical frequency at Γ, without any longitudinal shift, was typically 1% from the measured one and at worst 35% (17 crystals), and the entropy, which lacks the spins' part, up to 22% too low (4)."}, "notes": ["The force constants are from frozen waves at 8 distinct wavevectors, on a superlattice that is at least 9 Å across.", "The LO–TO splitting is from Born charges and ε∞ found by perturbation theory with PBEsol+U, on the crystal as relaxed in PBEsol+U, with a U of 3.32 eV on Co, so the longitudinal modes and the highest frequency are less sure than the rest.", "The optical frequencies at Γ are without the shift of the longitudinal modes.", "The sums over the modes are given whether or not the crystal survives to each temperature, and leave out anharmonicity, thermal expansion and the spins' part.", "An instability between the calculated wavevectors could be missed, as could a weak one to a uniform strain.", "The Debye temperature is that of a Debye spectrum with the same mean frequency, and can lie far from the usual one, which rests on the sound waves.", "Wavevectors q are in the reciprocal axes of the conventional cell.", "The remaining notes are on the crystal's structure and ground state.", "In our tests on oxides, the gap in r²SCAN with a U missed measured ones by 0.5 eV on average, and was about as often too wide as too narrow.", "r²SCAN+U+rVV10 can choose the wrong magnetic order, or give one to a crystal that really has none."], "caution": "Some of these results are doubtful; see the notes after them.", "values": {"has_imaginary_modes": null, "highest_frequency_cm-1": 3598, "optical_frequencies_at_gamma_cm-1": [54, 87, 87, 100, 112, 116, 130, 138, 154, 155, 167, 180, 182, 202, 205, 208, 217, 220, 236, 241, 242, 245, 278, 290, 304, 343, 357, 373, 387, 390, 399, 424, 434, 486, 502, 517, 538, 550, 571, 574, 600, 618, 618, 654, 680, 694, 702, 718, 732, 734, 797, 817, 821, 824, 857, 878, 909, 925, 937, 954, 960, 983, 1017, 1020, 1031, 1032, 1076, 1081, 1142, 1188, 1242, 1244, 1252, 1287, 1324, 1339, 1349, 1368, 1439, 1447, 1448, 1463, 1466, 1534, 1543, 1552, 1594, 1594, 1612, 1614, 1616, 1645, 2978, 2979, 3052, 3052, 3153, 3155, 3204, 3209, 3257, 3261, 3441, 3444, 3499, 3500, 3559, 3573], "highest_longitudinal_frequency_at_gamma_cm-1": 3597, "frequencies_at_zone_boundary_cm-1": {"q = (0, 0, 1/2)": [24, 34, 38, 42, 94, 95, 100, 109, 111, 129, 129, 146, 157, 171, 172, 179, 201, 208, 209, 214, 227, 239, 239, 247, 256, 271, 296, 322, 326, 348, 389, 392, 394, 396, 415, 434, 487, 517, 518, 531, 551, 574, 584, 595, 618, 620, 654, 692, 693, 709, 713, 720, 743, 798, 815, 822, 830, 857, 880, 909, 925, 934, 957, 960, 982, 1020, 1022, 1031, 1032, 1076, 1082, 1142, 1188, 1244, 1244, 1261, 1287, 1324, 1339, 1349, 1370, 1444, 1448, 1451, 1463, 1466, 1541, 1545, 1552, 1595, 1598, 1612, 1616, 1617, 1645, 2979, 2979, 3052, 3052, 3153, 3155, 3204, 3209, 3257, 3278, 3444, 3453, 3499, 3502, 3559, 3575], "q = (0, 1/2, 0)": [38, 46, 54, 83, 89, 96, 97, 103, 125, 139, 139, 150, 158, 166, 174, 181, 200, 206, 212, 219, 224, 236, 237, 237, 250, 276, 278, 308, 345, 357, 363, 392, 398, 417, 423, 429, 472, 511, 521, 532, 534, 551, 578, 608, 616, 652, 656, 704, 710, 721, 727, 727, 787, 808, 812, 813, 819, 826, 878, 914, 938, 943, 948, 953, 984, 1017, 1021, 1031, 1032, 1080, 1081, 1140, 1196, 1243, 1245, 1251, 1280, 1330, 1338, 1347, 1370, 1438, 1440, 1446, 1464, 1464, 1527, 1550, 1553, 1572, 1573, 1613, 1643, 1650, 1652, 2979, 2980, 3052, 3052, 3153, 3155, 3205, 3208, 3257, 3259, 3434, 3436, 3517, 3528, 3566, 3567], "q = (0, 1/2, 1/2)": [39, 52, 61, 71, 86, 100, 103, 110, 120, 124, 146, 147, 166, 168, 170, 180, 193, 212, 212, 221, 224, 226, 241, 244, 257, 260, 284, 321, 324, 356, 377, 392, 395, 414, 423, 428, 475, 509, 522, 528, 542, 550, 577, 609, 616, 652, 658, 699, 713, 717, 724, 738, 781, 798, 812, 814, 820, 834, 875, 914, 938, 946, 946, 953, 983, 1017, 1022, 1031, 1032, 1080, 1081, 1140, 1196, 1244, 1245, 1251, 1279, 1330, 1338, 1348, 1369, 1438, 1441, 1446, 1463, 1465, 1527, 1549, 1554, 1572, 1573, 1613, 1641, 1650, 1654, 2979, 2980, 3052, 3052, 3153, 3155, 3205, 3208, 3257, 3259, 3435, 3436, 3519, 3525, 3566, 3566], "q = (1/2, 1/2, 0)": [58, 65, 85, 90, 103, 104, 106, 114, 115, 136, 139, 149, 159, 164, 169, 175, 179, 196, 204, 210, 223, 235, 236, 239, 244, 267, 282, 327, 350, 353, 361, 386, 389, 393, 423, 427, 462, 516, 527, 537, 549, 571, 572, 601, 613, 617, 655, 696, 715, 720, 744, 744, 755, 786, 795, 818, 824, 834, 878, 901, 931, 937, 948, 958, 985, 1019, 1027, 1031, 1032, 1077, 1083, 1145, 1188, 1239, 1245, 1249, 1284, 1325, 1340, 1352, 1370, 1438, 1440, 1448, 1469, 1470, 1529, 1558, 1562, 1601, 1610, 1611, 1612, 1613, 1644, 2979, 2979, 3052, 3052, 3153, 3155, 3204, 3209, 3253, 3261, 3444, 3444, 3499, 3501, 3574, 3577], "q = (1/2, 0, 0)": [61, 81, 83, 99, 105, 112, 120, 123, 132, 136, 136, 153, 155, 165, 167, 172, 190, 202, 203, 212, 229, 232, 235, 245, 260, 272, 299, 308, 346, 350, 353, 384, 399, 417, 425, 430, 498, 514, 532, 538, 545, 564, 584, 592, 613, 617, 652, 669, 697, 716, 717, 729, 736, 815, 815, 820, 825, 841, 876, 916, 926, 941, 954, 954, 986, 1009, 1022, 1031, 1031, 1080, 1081, 1137, 1194, 1237, 1244, 1251, 1294, 1331, 1340, 1355, 1368, 1438, 1440, 1448, 1467, 1467, 1527, 1558, 1570, 1575, 1584, 1613, 1633, 1636, 1650, 2979, 2979, 3052, 3052, 3153, 3155, 3206, 3208, 3247, 3261, 3435, 3436, 3515, 3515, 3564, 3596], "q = (1/2, 1/2, 1/2)": [63, 70, 85, 93, 98, 106, 113, 116, 123, 124, 137, 152, 157, 159, 167, 170, 188, 191, 198, 206, 232, 233, 236, 240, 250, 262, 309, 310, 326, 353, 383, 386, 393, 393, 415, 427, 462, 524, 528, 530, 545, 567, 580, 599, 613, 618, 655, 696, 717, 721, 739, 744, 757, 789, 792, 818, 823, 834, 880, 901, 932, 933, 948, 959, 984, 1019, 1027, 1030, 1032, 1077, 1082, 1145, 1188, 1239, 1245, 1249, 1285, 1325, 1340, 1352, 1370, 1438, 1441, 1448, 1469, 1471, 1529, 1556, 1564, 1600, 1609, 1611, 1612, 1613, 1644, 2979, 2979, 3052, 3052, 3153, 3155, 3204, 3209, 3253, 3260, 3444, 3444, 3499, 3501, 3574, 3577], "q = (1/2, 0, 1/2)": [70, 72, 86, 101, 106, 115, 115, 124, 136, 137, 140, 154, 154, 163, 168, 178, 182, 195, 201, 216, 228, 232, 241, 242, 252, 270, 307, 315, 317, 366, 372, 384, 391, 413, 424, 430, 501, 513, 526, 540, 549, 567, 576, 591, 613, 618, 652, 667, 706, 712, 720, 729, 730, 813, 815, 824, 824, 840, 875, 914, 928, 943, 951, 954, 986, 1009, 1022, 1030, 1031, 1079, 1081, 1137, 1194, 1237, 1244, 1251, 1294, 1331, 1340, 1354, 1369, 1439, 1439, 1448, 1467, 1467, 1526, 1560, 1567, 1576, 1584, 1613, 1635, 1636, 1650, 2979, 2979, 3052, 3052, 3153, 3155, 3206, 3208, 3247, 3262, 3435, 3436, 3515, 3515, 3563, 3596]}, "dispersion_cm-1": {"(ζ, 0, 0)": {"ζ = 0": [0, 0, 0, 54, 87, 87, 100, 113, 116, 134, 138, 154, 155, 169, 182, 183, 204, "…", 3444, 3499, 3515, 3559, 3596], "ζ = 1/4*": [46, 54, 65, 86, 91, 109, 116, 117, 123, 134, 136, 144, 158, 167, 174, "…", 3442, 3506, 3516, 3561, 3597], "ζ = 1/2": [61, 81, 83, 99, 105, 112, 120, 123, 132, 136, 136, 153, 155, 165, 167, "…", 3436, 3515, 3515, 3564, 3596]}, "(0, ζ, 0)": {"ζ = 0": [0, 0, 0, 54, 87, 87, 100, 113, 116, 132, 138, 154, 155, 170, 179, 182, 202, "…", 3444, 3499, 3531, 3559, 3576], "ζ = 1/4*": [27, 28, 51, 59, 90, 93, 102, 107, 119, 130, 144, 150, 155, 167, 178, "…", 3441, 3509, 3530, 3561, 3573], "ζ = 1/2": [38, 46, 54, 83, 89, 96, 97, 103, 125, 139, 139, 150, 158, 166, 174, "…", 3436, 3517, 3528, 3566, 3567]}, "(0, 0, ζ)": {"ζ = 0": [0, 0, 0, 54, 87, 87, 100, 113, 116, 131, 138, 154, 155, 168, 180, 182, 204, "…", 3453, 3499, 3502, 3559, 3575], "ζ = 1/4*": [14, 19, 38, 48, 76, 92, 107, 112, 122, 126, 135, 146, 155, 167, 179, "…", 3453, 3499, 3502, 3559, 3575], "ζ = 1/2": [24, 34, 38, 42, 94, 95, 100, 109, 111, 129, 129, 146, 157, 171, 172, "…", 3453, 3499, 3502, 3559, 3575]}}, "density_of_states": {"bin_width_cm-1": 200, "percent_of_modes": [16, 14, 9, 9, 10, 7, 7, 9, 4, 0, 0, 0, 0, 0, 2, 4, 4, 5]}, "mean_frequency_cm-1": 1099, "mean_frequency_by_element_cm-1": {"Co": 202, "H": 1676, "C": 883, "O": 482}, "debye_temperature_of_the_mean_frequency_K": 2109, "widest_gap_cm-1": 1323, "branch_groups": [{"branches": 36, "range_cm-1": [0, 434], "kinetic_energy_percent": {"O": 57, "C": 25}}, {"branches": 11, "range_cm-1": [462, 658], "kinetic_energy_percent": {"H": 43, "C": 32, "O": 25}}, {"branches": 11, "range_cm-1": [667, 864], "kinetic_energy_percent": {"H": 58, "C": 25, "O": 16}}, {"branches": 1, "range_cm-1": [874, 880], "kinetic_energy_percent": {"C": 66, "O": 26}}, {"branches": 1, "range_cm-1": [901, 916], "kinetic_energy_percent": {"H": 93}}, {"branches": 4, "range_cm-1": [925, 961], "kinetic_energy_percent": {"H": 58, "C": 28, "O": 14}}, {"branches": 1, "range_cm-1": [982, 986], "kinetic_energy_percent": {"H": 50, "O": 32, "C": 18}}, {"branches": 4, "range_cm-1": [1009, 1032], "kinetic_energy_percent": {"H": 52, "C": 42}}, {"branches": 2, "range_cm-1": [1075, 1088], "kinetic_energy_percent": {"C": 53, "O": 38}}, {"branches": 1, "range_cm-1": [1137, 1145], "kinetic_energy_percent": {"H": 77, "C": 21}}, {"branches": 1, "range_cm-1": [1188, 1196], "kinetic_energy_percent": {"H": 87, "C": 11}}, {"branches": 3, "range_cm-1": [1237, 1269], "kinetic_energy_percent": {"H": 69, "C": 21}}, {"branches": 1, "range_cm-1": [1279, 1294], "kinetic_energy_percent": {"C": 62, "O": 28}}, {"branches": 1, "range_cm-1": [1324, 1331], "kinetic_energy_percent": {"H": 75, "C": 24}}, {"branches": 2, "range_cm-1": [1338, 1355], "kinetic_energy_percent": {"H": 53, "C": 39}}, {"branches": 1, "range_cm-1": [1368, 1375], "kinetic_energy_percent": {"C": 72, "H": 20}}, {"branches": 3, "range_cm-1": [1436, 1455], "kinetic_energy_percent": {"C": 55, "H": 31, "O": 14}}, {"branches": 2, "range_cm-1": [1463, 1471], "kinetic_energy_percent": {"H": 65, "C": 27}}, {"branches": 9, "range_cm-1": [1526, 1655], "kinetic_energy_percent": {"H": 48, "C": 43}}, {"branches": 2, "range_cm-1": [2978, 2980], "kinetic_energy_percent": {"H": 94}}, {"branches": 2, "range_cm-1": [3052, 3052], "kinetic_energy_percent": {"H": 91}}, {"branches": 2, "range_cm-1": [3153, 3155], "kinetic_energy_percent": {"H": 92}}, {"branches": 2, "range_cm-1": [3204, 3209], "kinetic_energy_percent": {"H": 92}}, {"branches": 2, "range_cm-1": [3247, 3290], "kinetic_energy_percent": {"H": 94}}, {"branches": 2, "range_cm-1": [3433, 3454], "kinetic_energy_percent": {"H": 96}}, {"branches": 2, "range_cm-1": [3498, 3542], "kinetic_energy_percent": {"H": 92}}, {"branches": 2, "range_cm-1": [3559, 3598], "kinetic_energy_percent": {"H": 94}}], "zero_point_energy_meV_per_atom": 204.4, "vibrational_free_energy_meV_per_atom": {"50 K": 204, "100 K": 203, "200 K": 198, "298 K": 189, "600 K": 141, "1000 K": 39}, "vibrational_entropy_J_per_K_mol_atoms": {"50 K": 0.9, "100 K": 2.9, "200 K": 6.9, "298 K": 10.5, "600 K": 19.8, "1000 K": 28.9}, "isochoric_heat_capacity_J_per_K_mol_atoms": {"50 K": 1.8, "100 K": 4.2, "200 K": 7.7, "298 K": 10.4, "600 K": 16.0, "1000 K": 19.6}, "isochoric_specific_heat_at_298_K_J_per_g_K": 1.08, "mean_on_site_force_constant_N_per_m": {"Co": 206, "H": 243, "C": 810, "O": 494}, "rms_displacement_along_one_axis_at_298_K_Å": null, "rms_displacement_along_one_axis_at_0_K_Å": null, "rms_displacement_by_axis_at_298_K_Å": null}, "structure": {"cell": {"a": 4.816, "b": 5.573, "c": 11.721, "alpha": 93.82, "beta": 93.57, "gamma": 95.48}, "sites": [["Co", "1a", 0, 0, 0], ["H", "2i", 0.0329, 0.7011, 0.6459], ["H", "2i", 0.1594, 0.6915, 0.842], ["H", "2i", 0.2137, 0.366, 0.9232], ["H", "2i", 0.2794, 0.7268, 0.3897], ["H", "2i", 0.3344, 0.3673, 0.5108], ["H", "2i", 0.3951, 0.916, 0.849], ["H", "2i", 0.4528, 0.2943, 0.0132], ["H", "2i", 0.4963, 0.5691, 0.2988], ["C", "2i", 0.018, 0.8324, 0.5819], ["C", "2i", 0.1903, 0.2054, 0.5066], ["C", "2i", 0.1875, 0.7521, 0.2109], ["C", "2i", 0.2096, 0.0376, 0.5893], ["C", "2i", 0.3945, 0.7362, 0.3122], ["O", "2i", 0.0301, 0.3926, 0.7954], ["O", "2i", 0.2628, 0.8206, 0.8926], ["O", "2i", 0.2489, 0.9081, 0.1408], ["O", "2i", 0.2556, 0.3192, 1.0019], ["O", "2i", 0.4059, 0.0589, 0.6792]], "relaxed_in": "r²SCAN+U+rVV10 (U = 2.3 eV on Co)", "starting_structure": "a measured one from the Crystallography Open Database"}, "ground_state": {"method": "r²SCAN+U+rVV10", "program": "dft", "energy_above_hull_meV_per_atom": 147, "magnetic_order": "ferromagnetic", "kind_of_order_is_decided_in_this_method": false}, "notes_on_the_results": {"notes": ["No mode is imaginary at the wavevectors that were calculated. Between them the interpolation dips to 9i cm⁻¹ in a few modes, which is probably its own error. Calculated directly at q = (−1/8, 1/8, 1/4), where it gave 9i, the lowest mode is 18 cm⁻¹.", "The zone's boundary is listed only where a wave doubles the cell. The softest mode there has 56% of its kinetic energy on O, 28% on Co and 12% on C, and moves the atoms mostly along b.", "The displacements are unsettled and may be far off, and the sums at 50 to 200 K are less sure than the rest, since they rest on the longest waves, which the interpolation makes too soft.", "A mode at Γ or on the zone's boundary is too soft, beside the calculation's noise, to be sure of its frequency or that it's real.", "The forces are those of its calculated ferromagnetic order at 0 K.", "The dispersion's lines are in the reciprocal axes of the conventional cell, and run from Γ up to the wave that doubles the primitive cell. A point with * is interpolated, which is least sure for the lowest branches, and can make a real mode imaginary. At ζ = 0 the longitudinal modes have their shift for that direction. On a superlattice under 10 Å across, a low mode with * can be off by half or more, as one was in our test of HfVGe. Here the interpolation may well make the lowest modes too soft. Only the lowest and the highest modes are listed, and … stands for the rest.", "The remaining notes are on the crystal's structure and ground state.", "Its volume ends 6% smaller than in the measured structure from which it began. The calculation leaves out thermal and zero-point expansion.", "The lowest calculated mixture of competing phases rests on the fitted energy of Co, with which that metal's compounds are usually off by 0.1 eV for each of its atoms, and seldom by over 0.3. Alloys and other metal-rich compounds of Co are left out in r²SCAN+U+rVV10, and one of them might lower the mixture.", "The magnetic order is undecided, since the lowest states are too close to rank with confidence."]}, "run_times": {"this_property": ["r²SCAN+U+rVV10 single point, 571 runs (spin-polarised): from 12 s (37 atoms, 64 k-points) to 11 min (296 atoms, 8 k-points) on 16 vCPUs, summing to 20 h.", "PBEsol+U single point, 2 runs (37 atoms, 32 k-points, spin-polarised): 9 to 15 s each on 16 vCPUs.", "PBEsol+U search for the lowest filling of the orbitals (37 atoms, 9 k-points, spin-polarised, light settings): 3.0 min on 4 vCPUs (Intel Xeon).", "PBEsol+U relaxation, 3 runs (37 atoms, spin-polarised): from 15 s (30 k-points, 2 steps) to 2.3 min (32 k-points, 19 steps) on 16 vCPUs (Intel Xeon), summing to 3.2 min.", "PBEsol+U single point with band energies, 3 runs (37 atoms, 144 k-points, spin-polarised): from 18 s (bands at 15 k-points) to 59 s (bands at 131 k-points) on 16 vCPUs, summing to 1.7 min.", "PBEsol+U DFPT permittivity and Born charges with their ground state (37 atoms, 48 k-points, further k-points of its own for the field's response, spin-polarised): 5.7 min on 16 vCPUs (Intel Xeon).", "phonopy, phonon spectrum and thermal properties from given force constants (37 atoms): 71 s on 4 vCPUs (Intel Xeon).", "phonopy, phonon density of states from given force constants (37 atoms): 21 s on 4 vCPUs (Intel Xeon).", "phonopy, phonon dispersion from given force constants (37 atoms): 2 s on 4 vCPUs (Intel Xeon).", "Together these used 327 vCPU-hours."]}}